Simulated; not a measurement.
{"formula": "ScTaRuRh", "space_group": "F-43m", "property": "Mössbauer parameters", "of": {"nucleus": "99Ru"}, "method": {"name": "r²SCAN", "program": "dft", "known_error": "In our tests its isomer shifts missed 11 measured ones by 0.06 mm/s on average, of a range of 1.9."}, "notes": ["The parameters are for atoms at rest. Velocities are for the γ ray of 89.4 keV.", "The isomer shift is against Ru metal, from the density at the nucleus by a straight line that is fitted to the measured shifts of 11 sites. Four of those are complex ions, which we calculated in salts of our own choice.", "The values leave out spin–orbit coupling."], "structure": {"cell": {"a": 6.35}, "sites": [["Sc", "4a", 0, 0, 0], ["Ta", "4b", 0.5, 0.5, 0.5], ["Ru", "4c", 0.25, 0.25, 0.25], ["Rh", "4d", 0.75, 0.75, 0.75]], "relaxed_in": "r²SCAN", "starting_structure": "a calculated one from the Alexandria database"}, "values": {"sites": {"Ru": {"isomer_shift_mm_per_s": 0.02, "quadrupole_coupling_mm_per_s": 0}}}, "ground_state": {"method": "r²SCAN", "program": "dft", "energy_above_hull_meV_per_atom": 103, "magnetic_order": "none"}, "notes_on_the_results": {"notes": ["By Löwdin's projections, Ru's d orbitals hold 7.46 electrons. These counts move charge from anions to cations, so they compare only between sites with like neighbours, and to about 0.03 electron."]}, "run_times": {"this_property": ["r²SCAN single point with electric field gradients, 2 runs (4 atoms): 11 s (18×18×18 k-mesh) and 57 s (25×25×25 k-mesh) on 4 vCPUs.", "r²SCAN single point (4 atoms, 15×15×15 k-mesh): 10 s on 4 vCPUs (Intel Xeon).", "Together these used 5.2 vCPU-minutes."]}}